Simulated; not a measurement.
{"formula": "ScInMo2O8", "space_group": "P-3m1", "property": "refractive index and optical absorption", "method": {"name": "r²SCAN+U by independent particles, moved to HSE06's gap, without excitons, local fields, phonons or spin–orbit coupling", "program": "dft", "known_error": "In our tests on 54 crystals with direct gaps over 1.2 eV, it missed the refractive index measured below the gap by 3% on average, while Abbe numbers were about a quarter too high, and absorption near the edge was often only half the measured."}, "notes": ["The onsets share the error of HSE06's gap. In our tests on 25 oxides of early transition metals to which it gave 2 to 4 eV, HSE06 missed the measured gap, mostly an edge of absorption, by 0.4 eV on average, and was usually too wide.", "The remaining notes are on the crystal's structure and ground state.", "In our tests on oxides, the gap in r²SCAN with a U missed measured ones by 0.5 eV on average, and was about as often too wide as too narrow."], "values": {"refractive_index_at_long_wavelengths": 2.0, "electronic_permittivity": 3.99, "refractive_index_at_589_nm": 2.07, "refractive_index_at_589_nm_by_polarisation": {"across c": 2.06, "along c": 2.07}, "birefringence_at_long_wavelengths": 0.017, "birefringence_at_589_nm": 0.007, "abbe_number": 20, "onset_of_direct_absorption_at_1_per_μm_eV": 3.77, "onset_above_band_gap_eV": 0.04, "onset_of_direct_absorption_at_10_per_μm_eV": 4.16, "direct_absorption_at_589_nm_per_μm": 0, "efficiency_of_an_ideal_solar_cell_0.5_μm_thick_by_direct_absorption_percent": 0.3}, "structure": {"cell": {"a": 5.82, "c": 7.285}, "sites": [["Sc", "1a", 0, 0, 0], ["In", "1b", 0, 0, 0.5], ["Mo", "2d", "1/3", "2/3", 0.2497], ["O", "2d", "1/3", "2/3", 0.4859], ["O", "6i", 0.1655, 0.8345, 0.1725]], "relaxed_in": "r²SCAN+U (U = 2.7 eV on Mo)", "starting_structure": "a calculated one from the Open Quantum Materials Database"}, "ground_state": {"method": "r²SCAN+U", "program": "dft", "energy_above_hull_meV_per_atom": 150, "magnetic_order": "none"}, "notes_on_the_results": {"notes": ["Every transition is moved up by 0.70 eV, which makes the least direct gap 3.75 eV, as in HSE06. The band gap in HSE06 is 3.73 eV, and without phonons nothing is absorbed between the two.", "The transition across r²SCAN+U's least direct gap, at A, is allowed: its Kane energy 2|p|²/m is 1.02 eV, as a mean over polarisations (1.5 across c and 0.00 along c). That is summed over the 2 transitions within about 0.03 eV of the lowest.", "Some polarisation reaches 1 per μm at 3.76 eV, and at 4.04 eV all of them do, a spread of 0.28 eV. By axis, it is first reached at 3.76 eV across c and 4.04 eV along c.", "Up to 11 eV, the mean ε₂, smoothed by 0.1 eV, has 6 peaks, of which the lowest in energy and the most prominent are 2.1 at 4.6 eV, 7.6 at 5.8 eV, 5.6 at 6.9 eV and 3.7 at 10.2 eV."]}, "run_times": {"this_property": ["HSE06 single point with band energies (12 atoms, 36 k-points, bands at 3 k-points): 16 s on 16 vCPUs (AMD EPYC).", "r²SCAN+U single point with independent-particle optics (12 atoms, 240 k-points, 108 bands, k·p interpolation between the k-points): 44 s on 4 vCPUs (AMD EPYC).", "r²SCAN+U single point with independent-particle optics (12 atoms, 240 k-points, 1 k-point for the optics, 37 empty bands): 20 s on 4 vCPUs (AMD EPYC).", "Together these used 8.5 vCPU-minutes."]}}